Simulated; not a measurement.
{"formula": "YAg2F5", "space_group": "Pnma", "property": "lattice thermal conductivity", "of": {"temperature_K": 300}, "method": {"name": "the phonons' Boltzmann equation with three-phonon, four-phonon and isotope scattering, and wave-like tunnelling between branches, on forces from r²SCAN", "program": "The DFT code, phono3py 4.13 and FourPhonon 1.3, with our own scripts for the force constants", "known_error": "In our tests near 300 K, some in PBEsol, crystals that were too anharmonic for this method or had imaginary modes came out at 0.3 to 4 times the measured value."}, "notes": ["The crystal is taken as perfectly ordered, and any mixing of its elements on one kind of site, as in a solid solution, would usually lower the conductivity, and greatly if their masses differ widely.", "Wavevectors q are in the reciprocal axes of the conventional cell.", "The remaining notes are on the crystal's structure and ground state.", "r²SCAN puts Cu's and Ag's filled d levels too high, so such a compound's gap is typically 1 to 2 eV too narrow, and can close."], "caution": "Some of these results are doubtful; see the notes after them.", "values": {"conductivity_W_per_m_K": null}, "structure": {"cell": {"a": 10.025, "b": 7.125, "c": 6.195}, "sites": [["Ag", "8d", 0.1693, 0.0053, 0.0419], ["Y", "4c", 0.0064, 0.25, 0.5733], ["F", "4c", 0.0093, 0.25, 0.9289], ["F", "4c", 0.1779, 0.25, 0.3572], ["F", "4c", 0.2923, 0.25, 0.8221], ["F", "8d", 0.082, 0.5377, 0.6546]], "relaxed_in": "r²SCAN", "starting_structure": "a calculated one from the Alexandria database"}, "ground_state": {"method": "r²SCAN", "program": "dft", "energy_above_hull_meV_per_atom": 37, "magnetic_order": "none"}, "notes_on_the_results": {"notes": ["The conductivity isn't settled, since at 300 K the calculated widths of its phonons are on average 13.2% of their frequencies, and we trust this perturbation theory only up to 8%. The fitted force constants give no imaginary phonon.", "The solution itself came to 0.85 W/(m K), as a mean over directions. That and the figures below may be far off, and count as no values. In our tests, crystals that were too anharmonic mostly came out at 0.4 to 0.9 times their measured conductivities, but CuI at 4 times. The force constants were fitted to the forces in 46 randomly displaced supercells, with Born charges found by perturbation theory with r²SCAN.", "By direction, the solution came to 0.80 W/(m K) along a, 1.00 along b and 0.76 along c.", "The heat capacity is 2.72 MJ/(m³ K). In displacements as large as classical thermal motion's, the cubic forces are 23% of the harmonic ones. The strongest bonds set that figure, which says little of a loosely held atom. Over all the modes, most of which carry little heat, the phonons' widths are on average 13.2% of their frequencies. Four-phonon collisions make 22% of the scattering of those that carry the heat.", "Half of the heat is carried by phonons below 39 cm⁻¹, and nine tenths below 323, in a spectrum that reaches 459. Half is carried by free paths of over 2.4 nm, in modes that hold 1.3% of the heat capacity. Half is carried by phonons that are faster than 1.4 km/s, and half by those that live longer than 1.8 ps. These medians follow whichever modes still carry the heat, so more scattering can raise them.", "By frequency, in steps of 50 cm⁻¹ from zero, the shares of the heat are 60, 13, 5, 5, 4, 3, 3 and 4%, with 4% above 400. By branch, counted from the lowest at each wavevector, the first 6 carry 21, 20, 15, 2, 2 and 1%, and the other 90 together 41%.", "These are the 8 modes with the largest shares of the heat on this mesh of 175 wavevectors, each with its number of equivalent wavevectors, its frequency, speed and lifetime, and their joint share: branch 3 at q = (1/5, 0, 0), ×2, 22 cm⁻¹, 3.1 km/s, 7.8 ps, 3.5%; branch 3 at q = (0, 0, 1/7), ×2, 27 cm⁻¹, 3.4 km/s, 5.2 ps, 3.5%; branch 3 at q = (0, 1/5, 0), ×2, 39 cm⁻¹, 3.4 km/s, 3.2 ps, 2.6%; branch 2 at q = (0, 0, 1/7), ×2, 15 cm⁻¹, 1.9 km/s, 12 ps, 2.4%; branch 1 at q = (1/5, 0, 1/7), ×4, 16 cm⁻¹, 1.6 km/s, 10 ps, 2.4%; branch 3 at q = (1/5, 0, 1/7), ×4, 33 cm⁻¹, 2.8 km/s, 2.8 ps, 2.0%; branch 2 at q = (1/5, 1/5, 0), ×4, 20 cm⁻¹, 1.5 km/s, 7.7 ps, 1.9%; branch 2 at q = (1/5, 1/5, 1/7), ×8, 23 cm⁻¹, 1.6 km/s, 3.8 ps, 1.9%. The modes nearest Γ also stand for the longer waves that the mesh misses, so their shares, and those of the lowest frequencies, depend on the mesh. The four-phonon rates are sampled at random, so the lifetime and share of a mode that is scattered mostly that way can be far off.", "It would be 12% higher without four-phonon scattering, the same with one isotope of each element, and the same by relaxation times. Tunnelling between modes gives 60% of it, or 0.51 W/(m K), which is left out of the shares of the heat above. Our own correction for the longest sound waves, which phono3py's mesh samples poorly, gives 5% of the conductivity. In grains of 100 nm, whose walls scatter every phonon, it is 0.83 W/(m K), or 98% as much. That includes 0.52 W/(m K) of tunnelling, which was calculated again with the walls' scattering added to the modes' widths. Of the heat in those grains, tunnelling aside, half is carried below 40 cm⁻¹ and nine tenths below 332, and the lowest three branches carry 52%. With tunnelling, the conductivity within such a grain is 0.77 W/(m K) along a, 0.98 along b and 0.74 along c. Tunnelling isn't calculated again for the mean values without four-phonon scattering and with one isotope of each element, but is held at 0.51 W/(m K).", "By the fitted force constants, the lowest optical mode at Γ is 43 cm⁻¹, with 89% of its kinetic energy on Ag; and the lowest mode of the waves that double the cell, at q = (1/2, 0, 0), is 24 cm⁻¹, moving the atoms mostly along c, with 54% of its kinetic energy on Ag, 24% on Y and 22% on F. Under 40 cm⁻¹ the fit can be off by tens of cm⁻¹, and can hide a weak instability. A mode can be low because its atoms are heavy, so these shares needn't show which atom is held most loosely.", "At 300 K its phonons are strongly damped. Heat then also shifts their frequencies, which is left out, and can change the value by a third or more.", "A separate calculation of its harmonic spectrum, by frozen waves, found no imaginary mode at its own wavevectors."]}, "run_times": {"this_property": ["Drawing of randomly displaced supercells: 2 s on 4 vCPUs (AMD EPYC).", "r²SCAN single point, 50 runs: from 8 s (96 atoms, 2 k-points) to 59 s (160 atoms, 6 k-points) on 16 vCPUs, summing to 19 min.", "r²SCAN DFPT permittivity and Born charges with their ground state (32 atoms, 36 k-points, further k-points of its own for the field's response): 90 s on 16 vCPUs (AMD EPYC).", "phono3py and FourPhonon, phonon Boltzmann transport with three-phonon scattering and randomly sampled four-phonon processes, after a fit of force constants to given forces (32 atoms, 175 three-phonon q-points): 6.8 min on 16 vCPUs (Intel Xeon).", "Together these used 7.3 vCPU-hours."]}}